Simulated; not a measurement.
{"formula": "Y5Ni2Bi", "space_group": "I4/mcm", "property": "plasma frequency and Fermi velocity", "method": {"name": "r²SCAN", "program": "The DFT code and BoltzTraP2 26.3.1", "known_error": "In our tests on 28 metals, its plasma frequencies missed the measured ones by 13% in the median and were mostly too high, most of all in the magnets Fe and FeSn, at 1.7 and 2.6 times the measured."}, "notes": ["BoltzTraP2 interpolated the bands from 2555 irreducible k-points. The sums over the Fermi surface are at 300 K, without spin–orbit coupling. The plasma frequency is Drude's, unscreened. All electrons are taken to have one mean free path λ, which isn't calculated. Correlations that make electrons heavier are left out."], "structure": {"cell": {"a": 7.719, "c": 13.444}, "sites": [["Y", "4c", 0, 0, 0], ["Y", "16l", 0.1554, 0.6554, 0.1343], ["Ni", "8h", 0.3681, 0.8681, 0], ["Bi", "4a", 0, 0, 0.25]], "relaxed_in": "r²SCAN", "starting_structure": "a calculated one from the Materials Project"}, "values": {"plasma_frequency_eV": 1.88, "rms_fermi_velocity_1e5_m_per_s": 2.03, "resistivity_times_mean_free_path_1e-16_ohm_m2": 31.1, "lowest_plasma_frequency_eV": 1.81, "highest_plasma_frequency_eV": 2.0, "resistivity_times_mean_free_path_along_best_axis_1e-16_ohm_m2": 30.3, "resistivity_times_mean_free_path_along_worst_axis_1e-16_ohm_m2": 31.6}, "ground_state": {"method": "r²SCAN", "program": "dft", "energy_above_hull_meV_per_atom": 24, "magnetic_order": "none"}, "notes_on_the_results": {"notes": ["The plasma frequency is 1.81 eV in the ab plane and 2.00 along c, with a root mean square of 1.88. On their own k-mesh, these sums have 0.82 states per eV and atom at the Fermi level.", "The resistivity times λ is 31.6 × 10⁻¹⁶ Ω m² in the ab plane and 30.3 along c, with a harmonic mean of 31.1."]}, "run_times": {"this_property": ["r²SCAN single point with band energies, 13 runs (16 atoms, 5×5×5 k-mesh): from 11 s (bands at 27 k-points) to 71 s (bands at 852 k-points) on 16 vCPUs (AMD EPYC), summing to 8.6 min.", "BoltzTraP2, band interpolation and Boltzmann transport, 6 runs (16 atoms, 9 bands): from 4 s (27 irreducible k-points) to 55 s (2,555 irreducible k-points) on 4 vCPUs (AMD EPYC), summing to 81 s.", "Together these used 2.4 vCPU-hours."]}}